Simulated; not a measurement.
{"formula": "MgCu6Al6", "space_group": "Immm", "property": "electric field gradients and quadrupole couplings", "method": {"name": "r²SCAN", "program": "dft", "known_error": "In our tests on 74 crystals, 83 quadrupole couplings of various elements lay typically 10% from the measured ones, and within 25% four times in five, though small ones can be far off."}, "notes": ["The gradients are for atoms at rest. Vzz is the tensor's principal value of largest size. A coupling is the size of eQVzz/h, for the isotope's tabulated quadrupole moment Q (Stone, IAEA, INDC(NDS)-0833, 2021). A site's number counts its element's sites in the structure's order."], "caution": "Some of these results are doubtful; see the notes after them.", "structure": {"cell": {"a": 4.979, "b": 8.438, "c": 8.598}, "sites": [["Mg", "2a", 0, 0, 0], ["Cu", "4h", 0, 0.266, 0.5], ["Cu", "8k", 0.25, 0.25, 0.25], ["Al", "4g", 0, 0.3454, 0], ["Al", "4i", 0, 0, 0.3466], ["Al", "4j", 0.5, 0, 0.1933]], "relaxed_in": "r²SCAN", "starting_structure": "a calculated one from the Alexandria database"}, "values": {"sites": {"Mg": {"Vzz_1e21_V_per_m2": -0.12, "asymmetry": 0.67, "isotope": "25Mg", "quadrupole_coupling_size_MHz": 0.566, "highest_NQR_line_MHz": 0.158}, "Cu1": {"Vzz_1e21_V_per_m2": -3.52, "asymmetry": 0.8, "Vzz_axis": "along c", "isotope": "63Cu", "quadrupole_coupling_size_MHz": 18.7, "highest_NQR_line_MHz": 10.3}, "Cu2": {"Vzz_1e21_V_per_m2": -3.43, "asymmetry": 0.57, "Vzz_axis": "at 28° to its shortest bond (to Cu)", "isotope": "63Cu", "quadrupole_coupling_size_MHz": 18.2, "highest_NQR_line_MHz": 9.6}, "Al1": {"Vzz_1e21_V_per_m2": -1.3, "asymmetry": 0.62, "isotope": "27Al", "quadrupole_coupling_size_MHz": 4.61, "highest_NQR_line_MHz": 1.3}, "Al2": {"Vzz_1e21_V_per_m2": 1.63, "asymmetry": 0.35, "isotope": "27Al", "quadrupole_coupling_size_MHz": 5.78, "highest_NQR_line_MHz": 1.69}, "Al3": {"Vzz_1e21_V_per_m2": -2.27, "asymmetry": 0.98, "isotope": "27Al", "quadrupole_coupling_size_MHz": 8.03, "highest_NQR_line_MHz": 2.13}}}, "ground_state": {"method": "r²SCAN", "program": "dft", "energy_above_hull_meV_per_atom": 23, "magnetic_order": "none"}, "notes_on_the_results": {"notes": ["By Löwdin's projections, Cu1's d orbitals hold 9.73 electrons, and dxy + dx²−y² − (dxz + dyz)/2 − dz² is −0.01, with z along the axis of Vzz; Cu2's d orbitals hold 9.72 electrons, and dxy + dx²−y² − (dxz + dyz)/2 − dz² is −0.01, with z along the axis of Vzz. These counts move charge from anions to cations, so they compare only between sites with like neighbours, and to about 0.03 electron. A positive imbalance makes Vzz more positive, but uneven p orbitals, which aren't counted, often outweigh it.", "At Mg, Al1, Al2 and Al3, a coarser mesh of k-points may change the gradient by up to a quarter, or by 0.04 × 10²¹ V/m² where it is small.", "Where the asymmetry is near 1, Vzz's sign and axis say little."]}, "run_times": {"this_property": ["r²SCAN single point with electric field gradients, 2 runs (13 atoms): 8 s (500 k-points) and 16 s (1,215 k-points) on 16 vCPUs (AMD EPYC).", "r²SCAN single point (13 atoms, 500 k-points): 13 s on 16 vCPUs (AMD EPYC).", "Together these used 9.9 vCPU-minutes."]}}